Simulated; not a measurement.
{"formula": "Ag2Mo2O7", "space_group": "P-1", "property": "infrared spectrum", "method": {"name": "r²SCAN, from the harmonic vibrations at Γ and the Born charges", "program": "dft", "known_error": "In our tests of r²SCAN on 200 measured infrared and Raman lines of 41 crystals, half of the frequencies were within 1.6% and nine in ten within 7%, soft ones worst, but no intensity was compared with a measurement."}, "notes": ["By symmetry, the optical modes are 33Ag, seen in Raman spectra alone; and 30Au, seen in infrared spectra alone.", "Only a few kinds of bond are examined in naming a mode's motion, so it may also stretch others.", "The lines are at their harmonic, transverse frequencies. Stability away from Γ wasn't calculated. Intensities are areas, averaged over directions and for a mole of the formula as it's written. A relative one has the largest as 100, and is null where symmetry forbids the line. Only the main shares of the kinetic energy are given.", "The remaining notes are on the crystal's structure and ground state.", "r²SCAN puts Cu's and Ag's filled d levels too high, so such a compound's gap is typically 0.8 to 1.5 eV too narrow, and can close."], "structure": {"cell": {"a": 6.07, "b": 7.523, "c": 7.672, "alpha": 111.51, "beta": 92.5, "gamma": 113.14}, "sites": [["Ag", "2i", 0.2061, 0.2135, 0.2255], ["Ag", "2i", 0.2266, 0.7286, 0.5428], ["Mo", "2i", 0.2408, 0.7295, 0.0433], ["Mo", "2i", 0.3293, 0.3247, 0.7472], ["O", "2i", 0.075, 0.3789, 0.8928], ["O", "2i", 0.1388, 0.7502, 0.8383], ["O", "2i", 0.1669, 0.0537, 0.6667], ["O", "2i", 0.2501, 0.3902, 0.5647], ["O", "2i", 0.3571, 0.6409, 0.2682], ["O", "2i", 0.374, 0.9904, 0.2174], ["O", "2i", 0.4955, 0.3347, 0.0329]], "relaxed_in": "r²SCAN", "starting_structure": "a measured one from the Crystallography Open Database"}, "values": {"infrared_active_lines": 30, "strongest_line_cm-1": 549, "its_intensity_km_per_mol": 2654, "total_intensity_km_per_mol": 9591, "highest_polar_longitudinal_frequency_cm-1": 943, "lines": [{"frequency_cm-1": 37, "symmetry": "Ag", "relative_intensity": null, "raman_active": true, "kinetic_energy": "Ag 95%"}, {"frequency_cm-1": 45, "symmetry": "Ag", "relative_intensity": null, "raman_active": true, "kinetic_energy": "Ag 86%"}, {"frequency_cm-1": 45, "symmetry": "Au", "relative_intensity": 0, "raman_active": false, "kinetic_energy": "Ag 98%"}, {"frequency_cm-1": 53, "symmetry": "Ag", "relative_intensity": null, "raman_active": true, "kinetic_energy": "Ag 92%"}, {"frequency_cm-1": 53, "symmetry": "Au", "relative_intensity": 2, "raman_active": false, "kinetic_energy": "Ag 74%"}, {"frequency_cm-1": 55, "symmetry": "Ag", "relative_intensity": null, "raman_active": true, "kinetic_energy": "O 38%, Ag 33%, Mo 29%"}, {"frequency_cm-1": 62, "symmetry": "Au", "relative_intensity": 3, "raman_active": false, "kinetic_energy": "Ag 74%"}, {"frequency_cm-1": 65, "symmetry": "Ag", "relative_intensity": null, "raman_active": true, "kinetic_energy": "Ag 91%"}, {"frequency_cm-1": 82, "symmetry": "Au", "relative_intensity": 2, "raman_active": false, "kinetic_energy": "Ag 80%"}, {"frequency_cm-1": 86, "symmetry": "Ag", "relative_intensity": null, "raman_active": true, "kinetic_energy": "Ag 74%"}, {"frequency_cm-1": 103, "symmetry": "Au", "relative_intensity": 0, "raman_active": false, "kinetic_energy": "Ag 50%, Mo 27%, O 24%"}, {"frequency_cm-1": 104, "symmetry": "Ag", "relative_intensity": null, "raman_active": true, "kinetic_energy": "Ag 37%, Mo 35%, O 28%"}, {"frequency_cm-1": 115, "symmetry": "Ag", "relative_intensity": null, "raman_active": true, "kinetic_energy": "Mo 34%, O 34%, Ag 32%"}, {"frequency_cm-1": 118, "symmetry": "Au", "relative_intensity": 1, "raman_active": false, "kinetic_energy": "O 47%, Mo 32%, Ag 21%"}, {"frequency_cm-1": 130, "symmetry": "Au", "relative_intensity": 0, "raman_active": false, "kinetic_energy": "Mo 57%, O 25%, Ag 18%"}, {"frequency_cm-1": 143, "symmetry": "Ag", "relative_intensity": null, "raman_active": true, "kinetic_energy": "Mo 47%, O 39%"}, {"frequency_cm-1": 150, "symmetry": "Au", "relative_intensity": 1, "raman_active": false, "kinetic_energy": "O 77%", "motion": "bends Mo₂O₇ groups"}, {"frequency_cm-1": 151, "symmetry": "Ag", "relative_intensity": null, "raman_active": true, "kinetic_energy": "O 60%, Mo 36%", "motion": "bends Mo₂O₇ groups"}, {"frequency_cm-1": 159, "symmetry": "Ag", "relative_intensity": null, "raman_active": true, "kinetic_energy": "O 48%, Mo 39%", "motion": "bends Mo₂O₇ groups"}, {"frequency_cm-1": 167, "symmetry": "Au", "relative_intensity": 2, "raman_active": false, "kinetic_energy": "O 47%, Mo 31%, Ag 23%"}, {"frequency_cm-1": 181, "symmetry": "Ag", "relative_intensity": null, "raman_active": true, "kinetic_energy": "O 75%, Mo 22%"}, {"frequency_cm-1": 196, "symmetry": "Ag", "relative_intensity": null, "raman_active": true, "kinetic_energy": "Mo 53%, O 43%"}, {"frequency_cm-1": 200, "symmetry": "Au", "relative_intensity": 0, "raman_active": false, "kinetic_energy": "O 74%, Mo 21%", "motion": "bends Mo₂O₇ groups"}, {"frequency_cm-1": 208, "symmetry": "Au", "relative_intensity": 0, "raman_active": false, "kinetic_energy": "O 74%, Mo 21%", "motion": "turns Mo₂O₇ groups"}, {"frequency_cm-1": 219, "symmetry": "Au", "relative_intensity": 22, "raman_active": false, "kinetic_energy": "O 80%", "motion": "bends Mo₂O₇ groups"}, {"frequency_cm-1": 220, "symmetry": "Ag", "relative_intensity": null, "raman_active": true, "kinetic_energy": "O 86%", "motion": "bends Mo₂O₇ groups"}, {"frequency_cm-1": 226, "symmetry": "Ag", "relative_intensity": null, "raman_active": true, "kinetic_energy": "O 54%, Mo 40%"}, {"frequency_cm-1": 242, "symmetry": "Au", "relative_intensity": 2, "raman_active": false, "kinetic_energy": "O 80%, Mo 16%", "motion": "bends Mo₂O₇ groups"}, {"frequency_cm-1": 247, "symmetry": "Ag", "relative_intensity": null, "raman_active": true, "kinetic_energy": "O 73%, Mo 25%", "motion": "bends Mo₂O₇ groups"}, {"frequency_cm-1": 265, "symmetry": "Au", "relative_intensity": 2, "raman_active": false, "kinetic_energy": "O 90%", "motion": "bends Mo₂O₇ groups"}, {"frequency_cm-1": 268, "symmetry": "Ag", "relative_intensity": null, "raman_active": true, "kinetic_energy": "O 75%, Mo 20%", "motion": "bends Mo₂O₇ groups"}, {"frequency_cm-1": 291, "symmetry": "Au", "relative_intensity": 21, "raman_active": false, "kinetic_energy": "O 81%, Mo 19%", "motion": "bends Mo₂O₇ groups"}, {"frequency_cm-1": 301, "symmetry": "Ag", "relative_intensity": null, "raman_active": true, "kinetic_energy": "O 93%", "motion": "bends Mo₂O₇ groups"}, {"frequency_cm-1": 313, "symmetry": "Au", "relative_intensity": 0, "raman_active": false, "kinetic_energy": "O 89%", "motion": "bends Mo₂O₇ groups"}, {"frequency_cm-1": 314, "symmetry": "Ag", "relative_intensity": null, "raman_active": true, "kinetic_energy": "O 89%", "motion": "bends Mo₂O₇ groups"}, {"frequency_cm-1": 337, "symmetry": "Au", "relative_intensity": 3, "raman_active": false, "kinetic_energy": "O 85%", "motion": "bends Mo₂O₇ groups"}, {"frequency_cm-1": 338, "symmetry": "Ag", "relative_intensity": null, "raman_active": true, "kinetic_energy": "O 86%", "motion": "bends Mo₂O₇ groups"}, {"frequency_cm-1": 344, "symmetry": "Ag", "relative_intensity": null, "raman_active": true, "kinetic_energy": "O 71%, Mo 28%", "motion": "bends Mo₂O₇ groups"}, {"frequency_cm-1": 349, "symmetry": "Au", "relative_intensity": 10, "raman_active": false, "kinetic_energy": "O 87%", "motion": "bends Mo₂O₇ groups"}, {"frequency_cm-1": 355, "symmetry": "Au", "relative_intensity": 9, "raman_active": false, "kinetic_energy": "O 59%, Mo 40%", "motion": "bends Mo₂O₇ groups"}, {"frequency_cm-1": 361, "symmetry": "Ag", "relative_intensity": null, "raman_active": true, "kinetic_energy": "O 89%", "motion": "bends Mo₂O₇ groups"}, {"frequency_cm-1": 373, "symmetry": "Au", "relative_intensity": 3, "raman_active": false, "kinetic_energy": "O 92%", "motion": "bends Mo₂O₇ groups"}, {"frequency_cm-1": 385, "symmetry": "Ag", "relative_intensity": null, "raman_active": true, "kinetic_energy": "O 86%", "motion": "bends Mo₂O₇ groups"}, {"frequency_cm-1": 402, "symmetry": "Au", "relative_intensity": 14, "raman_active": false, "kinetic_energy": "O 90%", "motion": "bends Mo₂O₇ groups"}, {"frequency_cm-1": 407, "symmetry": "Ag", "relative_intensity": null, "raman_active": true, "kinetic_energy": "O 89%", "motion": "bends Mo₂O₇ groups"}, {"frequency_cm-1": 429, "symmetry": "Au", "relative_intensity": 12, "raman_active": false, "kinetic_energy": "O 91%", "motion": "bends Mo₂O₇ groups"}, {"frequency_cm-1": 443, "symmetry": "Au", "relative_intensity": 1, "raman_active": false, "kinetic_energy": "O 95%", "motion": "bends Mo₂O₇ groups"}, {"frequency_cm-1": 458, "symmetry": "Ag", "relative_intensity": null, "raman_active": true, "kinetic_energy": "O 97%", "motion": "bends Mo₂O₇ groups"}, {"frequency_cm-1": 489, "symmetry": "Ag", "relative_intensity": null, "raman_active": true, "kinetic_energy": "O 99%"}, {"frequency_cm-1": 549, "symmetry": "Au", "relative_intensity": 100, "raman_active": false, "kinetic_energy": "O 86%", "motion": "stretches Mo–O antisymmetrically"}, {"frequency_cm-1": 600, "symmetry": "Ag", "relative_intensity": null, "raman_active": true, "kinetic_energy": "O 92%", "motion": "stretches Mo–O antisymmetrically"}, {"frequency_cm-1": 660, "symmetry": "Ag", "relative_intensity": null, "raman_active": true, "kinetic_energy": "O 90%", "motion": "stretches Mo–O antisymmetrically"}, {"frequency_cm-1": 668, "symmetry": "Au", "relative_intensity": 28, "raman_active": false, "kinetic_energy": "O 93%", "motion": "stretches Mo–O antisymmetrically"}, {"frequency_cm-1": 721, "symmetry": "Au", "relative_intensity": 33, "raman_active": false, "kinetic_energy": "O 88%", "motion": "stretches Mo–O antisymmetrically"}, {"frequency_cm-1": 727, "symmetry": "Ag", "relative_intensity": null, "raman_active": true, "kinetic_energy": "O 90%", "motion": "stretches Mo–O antisymmetrically"}, {"frequency_cm-1": 822, "symmetry": "Au", "relative_intensity": 44, "raman_active": false, "kinetic_energy": "O 84%, Mo 16%", "motion": "stretches Mo–O antisymmetrically"}, {"frequency_cm-1": 825, "symmetry": "Ag", "relative_intensity": null, "raman_active": true, "kinetic_energy": "O 84%, Mo 16%", "motion": "stretches Mo–O antisymmetrically"}, {"frequency_cm-1": 831, "symmetry": "Ag", "relative_intensity": null, "raman_active": true, "kinetic_energy": "O 83%, Mo 17%", "motion": "stretches Mo–O antisymmetrically"}, {"frequency_cm-1": 850, "symmetry": "Au", "relative_intensity": 9, "raman_active": false, "kinetic_energy": "O 84%, Mo 16%", "motion": "stretches Mo–O antisymmetrically"}, {"frequency_cm-1": 878, "symmetry": "Au", "relative_intensity": 19, "raman_active": false, "kinetic_energy": "O 92%", "motion": "stretches Mo–O"}, {"frequency_cm-1": 882, "symmetry": "Ag", "relative_intensity": null, "raman_active": true, "kinetic_energy": "O 93%", "motion": "stretches Mo–O"}, {"frequency_cm-1": 910, "symmetry": "Au", "relative_intensity": 18, "raman_active": false, "kinetic_energy": "O 89%", "motion": "stretches Mo–O"}, {"frequency_cm-1": 923, "symmetry": "Ag", "relative_intensity": null, "raman_active": true, "kinetic_energy": "O 89%", "motion": "stretches Mo–O"}]}, "ground_state": {"method": "r²SCAN", "program": "dft", "energy_above_hull_meV_per_atom": 0, "magnetic_order": "none"}, "notes_on_the_results": {"notes": ["The Born charges, as means over directions and each element's atoms, are 1.34 for Ag, 5.61 for Mo and −1.98 for O. A line's dipole needn't follow from the mean Born charges, since their principal values run from 1.08 to 1.60 for Ag, from 4.16 to 7.20 for Mo and from −5.49 to −0.56 for O."]}, "run_times": {"this_property": ["r²SCAN DFPT Γ-point phonons, permittivity and Born charges with their ground state (22 atoms, 64 k-points, further k-points of its own for the field's response): 92 s on 16 vCPUs (AMD EPYC)."]}}